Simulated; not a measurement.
{"formula": "NpGeBr6", "space_group": "C2/m", "property": "refractive index and optical absorption", "method": {"name": "r²SCAN+rVV10 by independent particles, moved to HSE06's gap, without excitons, local fields, phonons or spin–orbit coupling", "program": "dft", "known_error": "We have no test on magnets, and in our tests on 54 other crystals with direct gaps over 1.2 eV, it missed the refractive index measured below the gap by 3% on average."}, "notes": ["In a magnet one shift for all transitions is crude, and those within an ion's own shell, which colour many such crystals, are missing. Local fields would lower the index and the absorption most for light polarised perpendicular to its layers. In our tests on four layered semiconductors, that index less the one within the layers was 0.2 to 0.6 too high, so a large birefringence may be half the real one, and a small one many times too small or of the wrong sign. With Np, spin–orbit coupling could lower the edge by anything from almost nothing to about 1.2 eV, and no value from this spectrum is corrected for that. If p, d or f levels of Np form a band edge, spin–orbit coupling mixes them, which can brighten a weak or forbidden transition, though not one that parity forbids, and can shrink the spread between polarisations. r²SCAN+rVV10 misplaces the f levels of Np, so the transitions from or to them are unreliable.", "Spin–orbit coupling, which is left out, splits a partly filled f shell, and may change the gap and this spectrum markedly.", "The onsets share the error of HSE06's gap. We have no test on such magnets, and in our tests on four magnetic dioxides of actinides HSE06 missed the measured gap by 0.3 eV on average.", "The remaining notes are on the crystal's structure and ground state.", "A partly filled 5f shell has several states in r²SCAN, and a calculation can end in one that is up to 0.1 eV per atom above the lowest, with another gap and another ranking of the magnetic orders.", "The ground state's moments on neptunium are the spins alone, without the orbital moments that spin–orbit coupling brings. The real moments on neptunium, and their order, may be quite different, or they may vanish.", "r²SCAN puts the filled 5f levels of neptunium too high and the empty ones too low, so the real gap may be much wider than r²SCAN's, as it was by 1.5 to 2 eV in our tests of three dioxides.", "r²SCAN+rVV10 can choose the wrong magnetic order, or give one to a crystal that really has none."], "caution": "Some of these results are doubtful; see the notes after them.", "values": {"refractive_index_at_long_wavelengths": 2.2, "electronic_permittivity": 4.84, "refractive_index_at_589_nm": 2.53, "refractive_index_at_589_nm_by_polarisation": {"along b": 2.19, "at 48° from c": 2.4, "at 31° from a": 2.95}, "birefringence_at_long_wavelengths": 0.228, "birefringence_at_589_nm": 0.767, "abbe_number": null, "onset_of_direct_absorption_at_1_per_μm_eV": 2.08, "onset_above_band_gap_eV": 0.12, "onset_of_direct_absorption_at_10_per_μm_eV": 2.83, "direct_absorption_at_589_nm_per_μm": 1.7, "efficiency_of_an_ideal_solar_cell_0.5_μm_thick_by_direct_absorption_percent": 18.8}, "structure": {"cell": {"a": 6.865, "b": 11.579, "c": 6.859, "beta": 107.25}, "sites": [["Np", "2a", 0, 0, 0], ["Ge", "2d", 0, 0.5, 0.5], ["Br", "4i", 0.2509, 0, 0.7538], ["Br", "8j", 0.2478, 0.163, 0.2511]], "relaxed_in": "r²SCAN+rVV10", "starting_structure": "a calculated one from the Alexandria database"}, "ground_state": {"method": "r²SCAN+rVV10", "program": "dft", "energy_above_hull_meV_per_atom": 83, "magnetic_order": "antiferromagnetic"}, "notes_on_the_results": {"notes": ["Every transition is moved up by 0.85 eV, which makes the least direct gap 2.06 eV, as in HSE06. The band gap in HSE06 is 1.96 eV, and without phonons nothing is absorbed between the two.", "The transition across r²SCAN+rVV10's least direct gap is forbidden or nearly so: its Kane energy 2|p|²/m is under 0.01 eV. The first transition at that point whose mean Kane energy is 1 eV or more lies 2.15 eV higher.", "Some polarisation reaches 1 per μm at 2.06 eV, and at 2.62 eV all of them do, a spread of 0.56 eV. The first polarisation lies at 36° from a and the last along b, 90° apart. In between, the strongest absorption falls back to 1.5 per μm, at 2.44 eV.", "Up to 9 eV, the mean ε₂, smoothed by 0.1 eV, has 5 peaks, of which the lowest in energy and the most prominent are 1.0 at 2.3 eV, 6.1 at 4.8 eV, 6.0 at 5.5 eV and 6.5 at 6.4 eV.", "Light of 589 nm lies above the direct gap, so the index there is the real part of a complex one, which we haven't tested and which can change fast with the wavelength. The mean index rises by 0.1238 from 656 to 486 nm, for an Abbe number of 12.4, which doesn't count, since the crystal absorbs at or near those wavelengths.", "Sunlight (AM1.5G) offers 15.4 mA/cm² above the band gap of 1.96 eV, of which a film 500 nm thick on a mirror, with no reflection at its front, absorbs 12.3 by direct transitions. With only the radiative loss of a perfect absorber with that gap, a film's efficiency would be 18.8%."]}, "run_times": {"this_property": ["HSE06 single point with band energies (16 atoms, 18 k-points, bands at 5 k-points, spin-polarised): 10 min on 16 vCPUs (AMD EPYC).", "HSE06 single point with band energies (16 atoms, 18 k-points, bands at 5 k-points, spin-polarised): 4.7 min on 32 vCPUs (Intel Xeon).", "PBEsol+U single point, 2 runs (16 atoms, 9 k-points, spin-polarised): 19 s to 4.4 min each on 4 vCPUs (Intel Xeon).", "PBEsol+U search for the lowest filling of the orbitals (16 atoms, 9 k-points, spin-polarised, light settings): 8.1 min on 4 vCPUs (Intel Xeon).", "r²SCAN+rVV10 single point with independent-particle optics, 2 runs (16 atoms, 96 k-points, spin-polarised): 3.6 min (1 k-point for the optics, 51 empty bands) and 17 min (114 empty bands, k·p interpolation between the k-points) on 16 vCPUs.", "Together these used 12 vCPU-hours."]}}